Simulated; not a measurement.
{"property": "hyperfine couplings of a paramagnetic defect, as ESR and ENDOR would see them", "host": "monoclinic ZrO₂", "formula": "ZrO2", "defect": "Ca on a site of Zr next to an interstitial H", "symbol": "Ca_Zr–H_i", "charge": 0, "spin_S": "1/2", "method": "Every coupling is calculated by DFT, and not measured, in the plane-wave PAW program VASP 6.6.1 (a patched build), with the tensors as in Szász, Hornos, Marsman and Gali (Phys. Rev. B 88, 075202). Each is under its method's name: the screened hybrid HSE06; DD-PBE0, an unscreened hybrid with a share of 1/ε∞ = 0.206 of exact exchange (with ε∞ from r²SCAN in our DFT code); the meta-GGA r²SCAN; or the GGA PBEsol. With less exact exchange a trapped carrier tends to spread further. The cell has 144 sites, on r²SCAN's lattice from our DFT code, with the Γ point alone, a cutoff of 400 eV and the PAW files Ca_sv_GW, H, O and Zr_sv_GW. The starting structure and the spin came from an earlier search over sites, shapes and spins, in r²SCAN and HSE06 in our DFT code. HSE06 relaxed it at that spin, aiming at forces under 0.05 eV/Å. Each method was then made self-consistent at that one structure and spin, from HSE06's orbitals. The contact term includes VASP's perturbative term for the core's polarisation at O, which VASP finds with a GGA's potential in every method. It leaves out the frozen core's polarisation at Ca and Zr. The calculation is scalar-relativistic, with no spin–orbit coupling, and so has no g shift and no orbital term. It has no vibrations either. Nuclear spins, moments and abundances are from EasySpin's table, after Stone (IAEA INDC(NDS)-0658 and 0650).", "lab_check": "For nuclei other than transition-metal guests' own, the method passed its check against 73 measured couplings of 45 centres: HSE06's median error in a coupling's size was 7%, with 65 within 30%. DD-PBE0's was 7%, r²SCAN's 10% and PBEsol's 19%. HSE06's median error in 16 measured quadrupole couplings' sizes was 8%, and 58 of 71 centres had the point group of their source's model. Signs weren't checked, and many of the measured values were read from abstracts or from others' tables. Another 8 measured centres have no finished calculation.", "known_error": "In tests in HSE06 on a few centres, the largest coupling of the atom with the most spin changed by up to 7% in a cell twice as large (5 centres, in SiC, AlN, Si₃N₄ and HfO₂), by up to 3% with a higher cutoff and finer grids (9 centres), and by under 1% when relaxed further (10). In the first two of those tests, weaker couplings changed by up to 11% and 6%. All of those were at the Γ point. For five more centres in smaller cells of InGaZnO₄, In₂O₃ and ZnO, three of them at a mean-value point, the higher cutoff and finer grids changed none by over 4%. In narrower gaps the spin reaches further, and the errors are larger: for Se⁺ in Si, in PBEsol, 512 sites on a mesh changed the nearest Si's coupling by about 20%, and a weaker one by over a factor of two. Each PAW file was tested on a few small radicals or free ions, against all-electron X2C in PySCF in the same functional, with the coupling's operator by our own code. Each isotope below has VASP's error in a for the worst test with s-like spin, and for the worst with pure p or d spin, whose a comes from polarisation alone, where there was such a test. Those errors are percentages of the all-electron HSE06 value, and a positive one lies on the side away from zero. With p or d spin, much of r²SCAN's and PBEsol's difference from HSE06 in a is this error in the core's treatment, so b and the atoms' spins compare the functionals more fairly. The field gradients weren't tested in that way. Quadrupole couplings of B, Zn, Ga, Ge and In may be somewhat off. Searching 61 defects again, with three times the random moves, found a lower state at 7 of their 183 stable charges (4%).", "definitions": "Couplings are for H = S·A·I, with the state's whole spin S, and include the sign of the isotope's magnetic moment. The isotropic part a is the contact term. The axial part b is half of the dipolar principal value of largest size, so an axial tensor has a + 2b along its axis and a − b across it. At g = 2, 28.0 MHz splits a line by 1 mT. Vzz is the electric field gradient's principal value of largest size, and η is |Vxx − Vyy|/|Vzz|. In the methods other than HSE06, b and Vzz are from the principal values whose axes lie nearest to HSE06's. An atom's spin is the net spin, in electrons, of all the space that is nearer to it than to any other atom, so a vacancy's is shared among its neighbours. The parts by angular momentum are those within its PAW sphere, which misses much of a diffuse orbital and can take in some of a neighbour's. Places are in Å from the defect's middle. They and the axes are in the Cartesian frame of the primitive cell below. A small v is a vacancy.", "notes": ["In the search this charge was never the lowest, at any Fermi level in the gap, so it would be seen only out of equilibrium, as after light or irradiation.", "A small a of Zr is rough, and wasn't used in finding the point group. The couplings were calculated with VASP's fine grid doubled. "], "structure_in_HSE06": {"in_words": "One H lies between the sites, with 1 O at 0.98 Å. One Ca lies on a 7-fold site of Zr, with 1 H at 2.21 Å and 7 O at 2.22 to 2.50 Å. Those two atoms are 2.21 Å apart.", "atoms_as_element_x_y_z_spin": ["H 1.00 -0.35 -0.33 0.00", "Ca -1.00 0.35 0.33 0.01", "O 0.52 -1.21 -0.41 0.01", "O 1.06 1.22 0.60 0.02", "O -1.62 1.82 -1.22 0.00", "O -2.08 1.89 1.57 0.00", "O -2.49 -1.00 1.39 0.01", "O -1.99 -0.90 -1.43 0.00", "Zr 2.18 -2.49 -0.13 0.00", "O 2.79 -0.94 1.27 0.00", "O 3.19 -0.84 -1.37 0.00", "O -0.05 -0.48 2.49 0.65", "O 0.80 -0.48 -3.07 0.00", "Zr -0.42 -1.96 -2.36 0.00", "O -0.42 -1.15 4.66 0.32"]}, "spin_on_all_atoms_by_element": {"HSE06": {"Ca": 0.01, "H": 0.0, "O": 1.03, "Zr": -0.04}, "DD-PBE0": {"Ca": 0.01, "H": 0.0, "O": 1.03, "Zr": -0.04}, "r²SCAN": {"Ca": 0.01, "H": 0.0, "O": 1.03, "Zr": -0.04}, "PBEsol": {"Ca": 0.01, "H": 0.0, "O": 1.02, "Zr": -0.03}}, "isotopes": {"¹H": {"I": "1/2", "γ/2π_MHz/T": 42.577, "natural_abundance_percent": 99.9885, "tests_on_radicals": {"with s-like spin": {"all_electron_a_in_HSE06_MHz": 1440, "VASP's_error_percent": {"HSE06": 0, "r²SCAN": 1, "PBEsol": 0}}}}, "⁴³Ca": {"I": "7/2", "γ/2π_MHz/T": -2.869, "Q_barn": -0.0408, "natural_abundance_percent": 0.135, "tests_on_radicals": {"with s-like spin": {"all_electron_a_in_HSE06_MHz": -299, "VASP's_error_percent": {"HSE06": 2, "r²SCAN": 3, "PBEsol": 3}}, "VASP's_error_in_b_in_HSE06_percent": -3}}, "¹⁷O": {"I": "5/2", "γ/2π_MHz/T": -5.774, "Q_barn": -0.0256, "natural_abundance_percent": 0.038, "tests_on_radicals": {"with s-like spin": {"all_electron_a_in_HSE06_MHz": -275, "VASP's_error_percent": {"HSE06": 3, "r²SCAN": 15, "PBEsol": 6}}, "with pure p spin": {"all_electron_a_in_HSE06_MHz": -58.8, "VASP's_error_percent": {"HSE06": 5, "r²SCAN": 69, "PBEsol": 19}}, "VASP's_error_in_b_in_HSE06_percent": 2}}, "⁹¹Zr": {"I": "5/2", "γ/2π_MHz/T": -3.975, "Q_barn": -0.176, "natural_abundance_percent": 11.22, "tests_on_radicals": {"with pure d spin": {"all_electron_a_in_HSE06_MHz": 241, "VASP's_error_percent": {"HSE06": 16, "r²SCAN": 58}}, "with s-like spin": {"all_electron_a_in_HSE06_MHz": -255, "VASP's_error_percent": {"HSE06": -12, "r²SCAN": -9, "PBEsol": -10}}, "VASP's_error_in_b_in_HSE06_percent": 0}}}, "about_the_shells": "No symmetry was imposed on the runs. The approximate point group has those of the crystal's operations that keep the nearby atoms within 0.07 Å (0.2 Å in a flexible network, if its bonds match), and the main spins and their couplings within 15%, in HSE06 or on a mesh if one was run. Spins and tensors are averaged over it, since the supercell and its k-point often have less symmetry than the defect. Where they split like nuclei by more than that, the group found is too low. A shell is the nuclei of one element that lie about as far from the defect's middle and whose principal values match within about 5% of the largest, by symmetry or by chance. Its values are their mean, and its place, neighbours and axis are those of one of them. Only the defect's own atoms, those with the most spin and the most strongly coupled are given, and none that lies nearly as close to the defect's image in the next cell. The values are for one frozen structure, whose spin can be gathered on fewer atoms than ESR finds. A real centre that hops or tunnels between like distortions shows their average, and one on another of the host's sites may differ.", "approximate_point_group": "C1", "shells": [{"nucleus": "¹H", "count": 1, "role": "the defect's own", "place_Å": "1.00 -0.35 -0.33", "from_the_nearest_atom_with_the_most_spin_Å": 3.01, "neighbours": "1 O at 0.98 Å, 1 Ca at 2.21 Å and 1 Zr at 2.45 Å", "spin_on_each_atom": {"HSE06": 0.0, "DD-PBE0": 0.0, "r²SCAN": 0.0, "PBEsol": 0.001}, "isotropic_a_MHz": {"HSE06": -0.49, "DD-PBE0": -0.5, "r²SCAN": -0.69, "PBEsol": -0.71}, "axial_b_MHz": {"HSE06": 2.17, "DD-PBE0": 2.1, "r²SCAN": 1.94, "PBEsol": 1.65}, "principal_values_in_HSE06_MHz": [3.85, -3.49, -1.82], "axis_of_b_in_HSE06": "-0.38 -0.03 0.92"}, {"nucleus": "⁴³Ca", "count": 1, "role": "the defect's own", "place_Å": "-1.00 0.35 0.33", "from_the_nearest_atom_with_the_most_spin_Å": 2.5, "neighbours": "1 H at 2.21 Å and 7 O at 2.22 to 2.50 Å", "spin_on_each_atom": {"HSE06": 0.006, "DD-PBE0": 0.006, "r²SCAN": 0.006, "PBEsol": 0.006}, "spin_in_its_sphere_in_HSE06": {"p": 0.002, "d": 0.002}, "isotropic_a_MHz": {"HSE06": -0.26, "DD-PBE0": -0.11, "r²SCAN": 0.15, "PBEsol": 0.72}, "axial_b_MHz": {"HSE06": -1.16, "DD-PBE0": -1.13, "r²SCAN": -1.15, "PBEsol": -0.99}, "principal_values_in_HSE06_MHz": [-2.57, 0.91, 0.87], "axis_of_b_in_HSE06": "0.35 -0.40 0.85", "quadrupole_coupling_eQVzz/h_MHz": {"HSE06": -1.58, "DD-PBE0": -1.53, "r²SCAN": -1.48, "PBEsol": -1.22}, "η_in_HSE06": 0.84}, {"nucleus": "¹⁷O", "count": 1, "role": "the one with the most spin in HSE06", "place_Å": "-0.05 -0.48 2.49", "neighbours": "2 Zr at 2.09 to 2.14 Å, 1 O at 2.30 Å and 1 Ca at 2.50 Å", "spin_on_each_atom": {"HSE06": 0.654, "DD-PBE0": 0.634, "r²SCAN": 0.595, "PBEsol": 0.508}, "spin_in_its_sphere_in_HSE06": {"s": 0.011, "p": 0.542}, "isotropic_a_MHz": {"HSE06": -53.6, "DD-PBE0": -49.0, "r²SCAN": -84.3, "PBEsol": -31.4}, "core's_part_of_a_in_HSE06_MHz": 86.3, "axial_b_MHz": {"HSE06": -100, "DD-PBE0": -97.4, "r²SCAN": -91.8, "PBEsol": -75.8}, "principal_values_in_HSE06_MHz": [-254, 47.6, 45.8], "axis_of_b_in_HSE06": "0.00 -0.04 1.00", "quadrupole_coupling_eQVzz/h_MHz": {"HSE06": -11.4, "DD-PBE0": -11.0, "r²SCAN": -10.1, "PBEsol": -8.19}, "η_in_HSE06": 0.3}, {"nucleus": "¹⁷O", "count": 1, "place_Å": "-0.42 -1.15 4.66", "from_the_nearest_atom_with_the_most_spin_Å": 2.3, "neighbours": "3 Zr at 2.11 to 2.17 Å and 1 O at 2.30 Å", "spin_on_each_atom": {"HSE06": 0.317, "DD-PBE0": 0.326, "r²SCAN": 0.329, "PBEsol": 0.328}, "spin_in_its_sphere_in_HSE06": {"s": 0.009, "p": 0.273}, "isotropic_a_MHz": {"HSE06": -53.7, "DD-PBE0": -50.4, "r²SCAN": -66.6, "PBEsol": -35.3}, "core's_part_of_a_in_HSE06_MHz": 44.2, "axial_b_MHz": {"HSE06": -51.5, "DD-PBE0": -52.7, "r²SCAN": -52.8, "PBEsol": -50.4}, "principal_values_in_HSE06_MHz": [-157, -2.68, -1.7], "axis_of_b_in_HSE06": "-0.29 -0.47 0.84", "quadrupole_coupling_eQVzz/h_MHz": {"HSE06": -4.95, "DD-PBE0": -5.13, "r²SCAN": -5.17, "PBEsol": -5.02}, "η_in_HSE06": 0.25}, {"nucleus": "⁹¹Zr", "count": 1, "place_Å": "-1.38 -2.03 2.93", "from_the_nearest_atom_with_the_most_spin_Å": 2.09, "neighbours": "7 O at 2.09 to 2.17 Å", "spin_on_each_atom": {"HSE06": -0.021, "DD-PBE0": -0.02, "r²SCAN": -0.019, "PBEsol": -0.014}, "spin_in_its_sphere_in_HSE06": {"s": -0.003, "p": -0.001, "d": -0.016}, "isotropic_a_MHz": {"HSE06": 13.0, "DD-PBE0": 12.2, "r²SCAN": 12.2, "PBEsol": 11.1}, "axial_b_MHz": {"HSE06": -0.72, "DD-PBE0": -0.69, "r²SCAN": -0.69, "PBEsol": -0.51}, "principal_values_in_HSE06_MHz": [14.1, 13.3, 11.5], "axis_of_b_in_HSE06": "0.75 -0.64 0.17", "quadrupole_coupling_eQVzz/h_MHz": {"HSE06": -37.4, "DD-PBE0": -37.2, "r²SCAN": -36.6, "PBEsol": -35.8}, "η_in_HSE06": 0.26}, {"nucleus": "⁹¹Zr", "count": 1, "place_Å": "1.73 0.71 2.51", "from_the_nearest_atom_with_the_most_spin_Å": 2.14, "neighbours": "7 O at 2.05 to 2.32 Å", "spin_on_each_atom": {"HSE06": -0.008, "DD-PBE0": -0.007, "r²SCAN": -0.009, "PBEsol": -0.006}, "spin_in_its_sphere_in_HSE06": {"s": -0.002, "p": -0.001, "d": -0.007}, "isotropic_a_MHz": {"HSE06": 10.1, "DD-PBE0": 9.14, "r²SCAN": 9.17, "PBEsol": 7.35}, "axial_b_MHz": {"HSE06": 0.47, "DD-PBE0": 0.43, "r²SCAN": 0.4, "PBEsol": 0.29}, "principal_values_in_HSE06_MHz": [11.1, 9.93, 9.36], "axis_of_b_in_HSE06": "0.80 0.56 0.21", "quadrupole_coupling_eQVzz/h_MHz": {"HSE06": 24.9, "DD-PBE0": 24.5, "r²SCAN": 23.4, "PBEsol": 22.3}, "η_in_HSE06": 0.82}, {"nucleus": "¹⁷O", "count": 1, "place_Å": "1.06 1.22 0.60", "from_the_nearest_atom_with_the_most_spin_Å": 2.77, "neighbours": "1 H at 1.83 Å, 2 Zr at 2.02 to 2.09 Å and 1 Ca at 2.25 Å", "spin_on_each_atom": {"HSE06": 0.017, "DD-PBE0": 0.018, "r²SCAN": 0.021, "PBEsol": 0.025}, "spin_in_its_sphere_in_HSE06": {"s": 0.001, "p": 0.015}, "isotropic_a_MHz": {"HSE06": -3.88, "DD-PBE0": -3.68, "r²SCAN": -4.71, "PBEsol": -2.69}, "core's_part_of_a_in_HSE06_MHz": 2.5, "axial_b_MHz": {"HSE06": -3.26, "DD-PBE0": -3.39, "r²SCAN": -3.92, "PBEsol": -4.11}, "principal_values_in_HSE06_MHz": [-10.4, -0.7, -0.53], "axis_of_b_in_HSE06": "0.43 0.70 -0.57", "quadrupole_coupling_eQVzz/h_MHz": {"HSE06": 1.52, "DD-PBE0": 1.52, "r²SCAN": 1.58, "PBEsol": 1.5}, "η_in_HSE06": 0.27}, {"nucleus": "⁹¹Zr", "count": 2, "place_Å": "-1.72 0.25 5.55", "from_the_nearest_atom_with_the_most_spin_Å": 3.56, "neighbours": "7 O at 2.07 to 2.23 Å", "spin_on_each_atom": {"HSE06": -0.003, "DD-PBE0": -0.003, "r²SCAN": -0.004, "PBEsol": -0.002}, "spin_in_its_sphere_in_HSE06": {"s": -0.001, "d": -0.003}, "isotropic_a_MHz": {"HSE06": 4.18, "DD-PBE0": 4.01, "r²SCAN": 4.37, "PBEsol": 4.34}, "axial_b_MHz": {"HSE06": -0.54, "DD-PBE0": -0.56, "r²SCAN": -0.58, "PBEsol": -0.59}, "principal_values_in_HSE06_MHz": [4.86, 4.56, 3.1], "axis_of_b_in_HSE06": "-0.30 0.93 -0.22", "quadrupole_coupling_eQVzz/h_MHz": {"HSE06": -21.8, "DD-PBE0": -21.8, "r²SCAN": -21.5, "PBEsol": -21.3}, "η_in_HSE06": 0.51}], "agreement_between_methods": {"about": "Each is against HSE06. The overlap is 1 − Σ|s − s′|/Σ(|s| + |s′|) over all atoms, and is 1 where their spins are the same. The counts and the mean are over the shells above that have a principal value of 5 MHz or more in HSE06, and the mean is of the changes' sizes, in the principal value whose axis lies nearest to that of HSE06's largest. DD-PBE0 has nearly HSE06's share of exact exchange in this host, so their agreement is little test.", "DD-PBE0": {"overlap_of_the_atoms'_spins": 0.98, "shells_with_the_same_sign_of_a": "5 of 5", "same_strongest_shell": true, "mean_change_in_the_largest_principal_value_percent": 4}, "r²SCAN": {"overlap_of_the_atoms'_spins": 0.94, "shells_with_the_same_sign_of_a": "5 of 5", "same_strongest_shell": true, "mean_change_in_the_largest_principal_value_percent": 10}, "PBEsol": {"overlap_of_the_atoms'_spins": 0.86, "shells_with_the_same_sign_of_a": "5 of 5", "same_strongest_shell": true, "mean_change_in_the_largest_principal_value_percent": 18}}, "host_crystal": {"space_group": "P2_1/c", "primitive_cell_Å": ["5.1534 0.0000 -0.0098", "0.0000 5.2249 0.0000", "-0.8617 0.0000 5.2606"], "supercell_matrix": [[-1, -2, -1], [1, -2, 1], [-2, 1, 1]], "nearest_image_Å": 12.5}, "run_times": ["a rough start in PBEsol or PBEsol+U, an HSE06 relaxation, and the couplings in HSE06 and then in the three other methods, in VASP (145 atoms): 8,413 s on 16 vCPUs (Intel Xeon)."]}